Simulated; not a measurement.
{"film": "amorphous In–Ga–Zn oxide (In:Ga:Zn = 1:3:2)", "defect": "one added H", "method": "Plane-wave PAW DFT in VASP 6.6.1, with the potentials In_d, Ga_d_GW, Zn, O and H, at 450 eV, in a periodic amorphous cell of about 72 metal atoms, made self-consistent at the one k-point (¼, ¼, ¼). Each run begins with a rough one in PBEsol, which in a charged cell gives a BRMIX warning, as it starts from neutral atoms. Every run is a single point at a structure that r²SCAN relaxed in our DFT code, in a cell that a learned potential had quenched. A defect's structure is a minimum from a search about one site. It needn't be the lowest there, nor its charge the stable one. The cell has one defect for about 100 O, and a uniform background cancels any charge. Its O are matched to the perfect film's by the least movement, which also names any vacant site, and a distance from the defect is from the nearest of that site and its H. r²SCAN and LAK are meta-GGAs, and HSE06 is a screened hybrid. A quadrupole coupling, as NMR sees it, is C_Q = eQV_zz/h, where V_zz is the largest principal value in size of the electric field gradient at the nucleus, with the atoms at rest and no spin. η is that tensor's asymmetry, from 0 to 1, and near 1 the sign of C_Q means little. Q is 2.85783 for ²H, −25.58 for ¹⁷O, 772 for ¹¹⁵In, 107 for ⁷¹Ga and 122 for ⁶⁷Zn, in mb (Pyykkö, Mol. Phys. 116, 1328, 2018), the last good to 8%. The cores are frozen, so their polarisation is left out. The atoms described are any H, any hydroxyl's O, the nearest metal to any H on metal and, where electrons are trapped, the nearby metal or pair of metals whose spheres gain most s electrons in r²SCAN. Beside an H, those must also match the metals that hold the electrons in our DFT code. If that leaves no O or no metal, the most changed one is added, which is that within 4 Å whose 1s level the defect moves most, up or down. In, Ga and Zn count as bonded to O within 2.65, 2.35 and 2.5 Å, and to H within 2.45, 2.2 and 2.25, and H to O within 1.3.", "film's_making": "The film is modelled by 8 cubic, periodic and stoichiometric cells of 168 atoms, with no surface and no hydrogen of their own. A learned potential cooled each from a melt, at 10 K/ps from 1,900 to 700 K, at no pressure. r²SCAN relaxed the cells to zero pressure, though a cube keeps a shear stress of about 1 GPa, and aged them: it put a vacancy (neutral, and +2) or a proton at each O, or a hydride beside each metal atom, relaxed, undid that and relaxed again, and kept any form that was over 0.04 eV lower with no O–O or metal–metal bond. A wider search can still find lower ones. A sputtered or ALD film isn't made so, and its structure may differ.", "known_errors": "Against PySCF's r²SCAN with all electrons in 11 small molecules, the gradients at In, Ga and Zn were on average 10 to 12% too small with the usual potentials, and 2 to 4% with semicore ones, which free the next s and p shells. With either they were about 4% too small at O, and 3% too large at H. In four cells of amorphous InGaZnO₄, semicore potentials raised In's by 10%, Ga's by 9% and Zn's by 4%. No value here is corrected for that. In five defects' cells with the usual potentials, a cutoff of 600 eV or four k-points moved an element's in r²SCAN by under 1% on average. No larger cell was tried, and no second code has repeated a film.", "lab_check": "Against seven measured couplings of Zn, Ga and O in crystalline oxides and hydroxides, r²SCAN's median miss was 20%, which misses our bar of 15%, LAK's 20% and HSE06's 18%. r²SCAN's were 20 to 26% too small at three Ga, 43% at the one Zn, and up to 17% too large at three O. With semicore potentials, which we tried afterwards, its median miss was 18%. We found none at In or H, or in a film.", "series": "Quadrupole couplings: added H atoms in amorphous In–Ga–Zn oxide (In:Ga:Zn = 1:3:2)", "cell": {"name": "cell 4, site 126, from a later search", "atoms_with_no_defect": "In12 Ga36 Zn24 O96", "side_Å": 12.92, "film's_density_g/cm³": 5.48}, "charge": "+1", "hydrogen_is": "a hydroxyl", "atoms_within_4_Å_of_the_defect_or_described_below,_by_their_numbers_in_this_cell,_xyz_in_Å": "H 168: 0.00 0.00 0.00; O 76: 0.55 0.36 -0.75; O 132: -1.04 -0.73 0.91; Ga 18: -2.21 -0.44 -0.52; Zn 63: 2.25 -0.63 -0.34; Zn 64: 0.01 2.13 -1.19; Ga 47: 0.01 -2.24 1.42; Zn 51: 0.25 -0.58 -2.59; O 84: 0.45 2.07 1.67; O 81: 1.80 -1.75 1.24; O 75: -1.51 -1.42 -1.90; In 0: -1.19 0.93 2.40; O 109: -2.57 1.23 -1.13; O 99: 2.09 -1.34 -2.14; O 139: 3.14 0.97 0.38; Ga 44: 2.25 1.66 1.83; O 150: -0.36 1.35 -3.11; O 82: -0.32 -3.48 0.00; O 117: -0.02 -0.28 3.61; O 163: -1.01 3.55 -0.37; Ga 29: -1.41 -3.18 -1.47; O 161: -2.98 1.63 1.65; O 126: 1.76 2.80 -2.12", "nuclei": [{"nucleus": "²H of atom 168", "is": "a hydroxyl's H", "neighbours_(and_how_many_O_each_metal_has)": "nearest O at 0.993 and 1.56 Å; its O has Zn at 1.91 Å (4 O), Zn at 2.01 Å (4 O), Zn at 2.09 Å (5 O)", "C_Q_MHz": {"r²SCAN": 0.196, "LAK": 0.193, "HSE06": 0.197}, "η": {"r²SCAN": 0.08, "LAK": 0.08, "HSE06": 0.08}}, {"nucleus": "¹⁷O of atom 76", "is": "a hydroxyl's O", "neighbours_(and_how_many_O_each_metal_has)": "Zn at 1.91 Å (4 O), Zn at 2.01 Å (4 O), Zn at 2.09 Å (5 O); H at 0.993 Å", "from_the_defect_Å": 0.99, "in_the_perfect_film": "Zn at 1.89 Å (4 O), Zn at 1.92 Å (4 O), Zn at 2.03 Å (4 O), Ga at 2.07 Å (5 O)", "moved_from_there_Å": 0.52, "in_the_perfect_film_in_r²SCAN": {"C_Q_MHz": -2.03, "η": 0.69}, "C_Q_MHz": {"r²SCAN": 3.96, "LAK": -4.26, "HSE06": 4.01}, "η": {"r²SCAN": 0.99, "LAK": 0.89, "HSE06": 1.0}}, {"nucleus": "⁷¹Ga of atom 18", "is": "the most changed metal within 4 Å", "neighbours": "O at 1.82, 1.84, 1.87 and 1.89 Å; nearest metal Zn at 2.81 Å", "from_the_defect_Å": 2.32, "in_the_perfect_film": "O at 1.82, 1.84, 1.85, 2.07 and 2.21 Å; nearest metal Zn at 2.93 Å", "moved_from_there_Å": 0.53, "in_the_perfect_film_in_r²SCAN": {"C_Q_MHz": 25.9, "η": 0.43}, "C_Q_MHz": {"r²SCAN": -14.5, "LAK": -14.5, "HSE06": -15.0}, "η": {"r²SCAN": 0.79, "LAK": 0.79, "HSE06": 0.79}}], "other_atoms_within_4_Å": {"columns": "the atom (and its neighbours), its distance from the defect in Å, C_Q in MHz in the perfect film in r²SCAN, the same here in r²SCAN, LAK and HSE06, and η here in r²SCAN", "rows": ["O 132 (InGa2) 1.56 5.37 -4.44 -4.24 -4.56 0.97", "Zn 63 (4 O) 2.36 18.0 21.0 21.4 21.3 0.72", "Zn 64 (4 O) 2.44 -32.3 -24.8 -25.2 -25.7 0.61", "Ga 47 (4 O) 2.65 16.6 -18.4 -18.4 -19.1 0.43", "Zn 51 (5 O, was 4 O) 2.67 34.5 12.4 12.7 12.5 0.48", "O 84 (InGaZn, was InGaZn2) 2.70 2.57 4.85 4.52 5.06 0.59", "O 81 (Ga2Zn) 2.80 6.31 6.35 5.93 6.54 0.64", "O 75 (Ga2Zn) 2.82 3.49 4.22 3.90 4.39 0.28", "In 0 (6 O) 2.83 -140 -263 -262 -279 0.78", "O 109 (GaZn2) 3.07 -2.80 3.08 2.95 3.20 0.97", "O 99 (GaZn2) 3.28 5.22 5.45 5.02 5.61 0.43", "O 139 (GaZn2) 3.31 4.00 4.09 3.89 4.20 0.63", "Ga 44 (4 O) 3.35 13.8 13.6 13.7 14.3 0.54", "O 150 (GaZn3, was Ga2Zn) 3.41 3.69 2.11 1.94 2.20 0.95", "O 82 (Ga3) 3.49 5.89 5.73 5.33 5.91 0.40", "O 117 (In2Ga) 3.62 4.39 3.80 3.51 3.98 0.37", "O 163 (GaZn3) 3.71 2.70 2.82 2.75 2.87 0.69", "Ga 29 (4 O) 3.78 16.6 13.2 13.1 13.7 0.50", "O 161 (In2Zn, was In2Zn2) 3.78 3.47 4.13 3.84 4.35 0.43", "O 126 (InGaZn2) 3.93 -2.62 -2.06 -1.95 -2.14 0.15"]}, "run_times": ["r²SCAN ground state, with core levels and field gradients, in VASP, 2 runs (168 to 169 atoms): 480 to 820 s each on 16 vCPUs (AMD EPYC, Intel Xeon).", "LAK ground state, with core levels and field gradients, in VASP (169 atoms): 666 s on 16 vCPUs (Intel Xeon).", "HSE06 ground state, with core levels and field gradients, in VASP (169 atoms): 4,412 s on 16 vCPUs (AMD EPYC)."]}